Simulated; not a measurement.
{"material": "amorphous SiO₂/largely crystalline HfO₂ with an oxide layer of 50% Mg and 50% Sr, at 10.9×10¹⁴ cations/cm²", "family": "thinner and thicker dipole layers between amorphous silica and largely crystalline hafnia", "design": {"dopant": "Mg", "codopant": "Sr", "share": 50, "cations": 12}, "added_cations_1e14_per_cm2": {"Mg": 5.44, "Sr": 5.44}, "method": "Learned potentials made this structure. NEP89 quenched the two films, and PET-MAD relaxed them, and then, with every mass set to 25 u, melted the middle of the stack at 5000 K, held it at 3200 K for 4.5 ps, cooled it to 1400 K in 9 ps and then to 100 K, and relaxed it. r²SCAN at 500 eV (PAW, Γ point, dipole correction) then relaxed it for up to 12 steps, towards 0.12 eV/Å. Atoms tagged 0 stayed where the potentials put them, and those tagged 2 moved as one body. The undoped stacks' and crystalline oxides' values were calculated beforehand in the DFT code, with the same PAW files. A threshold shift is the vacuum step of a blank, which is the same stack with a layer of HfO₂, less this stack's. The blank's layer has as many cations as this one. What HSE06 adds to the blank is taken from a blank with eight. No cell was tested for whether bonds still join the silica to the hafnia.", "check_against_measurements": "At this dose the method failed its check. With La, Al and Y, mean shifts from the blank were 0.37 V off, where predicting no shift gives 0.29, though the three came out in the measured order. From the stack with no layer, which wasn't the check's zero, they were 0.20 V off. The measured values were interpolated or scaled from other doses, and the other elements and quantities are unchecked at this one. Measured with Mg alone, in other stacks: −0.2 V (Ritzenthaler et al., ICICDT 2015) and −0.5 V (Sato et al., VLSI Symposium 2008), both at unknown doses. Measured with Sr alone, in other stacks: the most negative of five caps of unknown dose (Kirsch et al., Applied Physics Letters, 2008), whose shifts were 0.25 to 0.6 V in size (Sivasubramani et al., VLSI Symposium 2007).", "limits": "There is no silicon channel, gate metal or fixed charge, and the layer was put at the interface by hand. The potentials have no explicit long-range electrostatics. PET-MAD's energies favour large dipoles more than r²SCAN's do, so it probably exaggerates differences between layers. The slab's free faces can set its gap. The melt's height is fixed by an assumed volume for each oxide, which the added thickness mostly repeats.", "note": "This is one small glass. Its step scatters from glass to glass by 0.6 to 1.2 V, depending on the layer, so only the mean of many is a prediction. A state's shares are as the DFT code divides it among the atoms, and another division would give other shares.", "zero_of_the_shifts": "The blank only adds HfO₂ to HfO₂, which should shift nothing, yet its vacuum step lies 0.41 ± 0.05 V from that of the stack with no layer, for an unknown cause. So the zero of these shifts is unsure by about that much, and those from the blank were mostly more negative than the measured ones.", "threshold_shift_of_all_cells_V": {"mean": -1.234, "standard_error": 0.091, "cells": 128, "mean_from_the_stack_with_no_layer": -0.824}, "r2SCAN": {"vacuum_step_hafnia_less_silica_eV": -0.673, "slab_gap_eV": 3.993, "highest_filled_state_shares": {"O": 0.95, "Si": 0.01, "Hf": 0.02, "Mg": 0.01, "Sr": 0.01}, "lowest_empty_state_shares": {"O": 0.57, "Si": 0.08, "Hf": 0.06, "Mg": 0.12, "Sr": 0.17}, "threshold_shift_V": -0.877, "largest_force_left_eV_per_angstrom": 0.362, "dopants": {"Mg": {"effective_coordination_number": 4.18, "oxygen_bond_angstrom": 2.009, "share_of_its_oxygens_on_Si": 0.4, "share_of_its_oxygens_on_Hf": 0.65}, "Sr": {"effective_coordination_number": 5.17, "oxygen_bond_angstrom": 2.537, "share_of_its_oxygens_on_Si": 0.3, "share_of_its_oxygens_on_Hf": 0.74}}, "Si_O_Si_bridges": 43, "oxygens_on_one_Si": 10, "O_O_bonds": 0}, "structure_from_the_learned_potentials": {"cell_angstrom": [10.5, 10.5, 30.0], "elements": "O Si O Si O O O Si O O Si Si O O Si Si O Si O Si O O O O O O Si O O Si Si O Si O O O O O O O O O Si O Si Si Si Si O O O O O O O O Si Si O O O O Si Si O O Si O O O O Si O O Hf O Hf O O O O O O O Hf Hf O Hf O O O O O O O O O O O Hf O Hf O O O Hf Hf O Hf O Hf O O O O Hf O O O O O Hf Hf Hf O Hf O Hf O O O O O Hf Hf O Hf Hf Hf O Hf O Hf O Mg O Mg O Mg Sr O Mg O O O Sr O O Sr Sr Mg Sr O Mg O O Sr O", "tags": "100110101110011100010110001110011100100000011001011110001000101100111110121121111111111222122111222222212111222122212121222111112221211222211122111111111111111111111111", "positions_angstrom": [[9.872, 9.558, 11.144], [8.084, 5.656, 6.848], [2.458, 1.23, 8.044], [2.164, 0.498, 11.974], [4.096, 6.149, 10.181], [4.621, 7.228, 5.753], [2.122, 3.156, 10.137], [8.967, 0.831, 7.432], [3.402, 9.964, 11.734], [5.501, 8.422, 10.793], [3.057, 3.348, 11.422], [7.81, 8.662, 7.049], [7.625, 8.585, 8.682], [8.165, 6.545, 10.908], [3.132, 6.338, 11.47], [6.568, 9.206, 9.828], [8.011, 5.58, 8.476], [2.859, 3.557, 6.015], [8.404, 7.239, 6.521], [7.435, 5.573, 12.023], [5.014, 1.647, 7.491], [8.39, 8.804, 13.196], [0.034, 3.125, 12.975], [6.356, 9.006, 6.417], [0.539, 3.223, 8.212], [4.599, 8.04, 8.216], [6.001, 2.987, 11.293], [9.793, 4.617, 10.744], [6.413, 6.248, 13.026], [5.016, 5.669, 6.167], [3.93, 6.607, 8.642], [7.406, 10.046, 10.935], [1.228, 7.383, 9.451], [2.919, 4.833, 12.147], [9.648, 1.973, 6.484], [4.716, 5.544, 7.745], [1.266, 0.677, 10.652], [10.43, 6.488, 9.2], [6.643, 5.344, 6.083], [5.637, 10.237, 9.006], [2.336, 6.854, 8.4], [2.965, 3.714, 7.626], [6.07, 1.26, 8.638], [6.906, 4.33, 11.15], [4.57, 8.847, 12.08], [10.417, 3.417, 6.694], [4.815, 8.59, 6.687], [1.054, 6.146, 14.5], [9.85, 0.458, 8.727], [3.961, 0.493, 16.034], [8.837, 0.822, 12.86], [2.81, 2.012, 12.402], [1.769, 7.04, 10.949], [3.967, 4.629, 5.42], [7.546, 1.38, 7.99], [0.984, 8.976, 9.292], [8.572, 9.958, 12.044], [3.644, 0.997, 6.902], [3.87, 9.921, 6.472], [9.304, 4.615, 6.463], [5.982, 2.483, 12.804], [1.226, 3.705, 5.711], [9.074, 5.782, 9.76], [10.102, 4.519, 12.352], [8.76, 9.914, 6.644], [3.258, 1.998, 5.655], [0.18, 10.216, 9.898], [5.452, 9.381, 13.307], [6.325, 2.029, 10.03], [8.628, 4.961, 13.04], [0.583, 7.7, 14.78], [2.073, 2.758, 8.579], [8.745, 2.714, 15.359], [3.188, 9.097, 22.758], [10.181, 1.688, 14.487], [9.015, 5.269, 20.343], [1.436, 7.983, 23.044], [1.461, 7.626, 20.842], [3.198, 7.837, 18.789], [6.136, 9.033, 17.985], [7.899, 10.423, 20.152], [8.489, 7.834, 16.832], [4.784, 2.555, 20.858], [10.035, 1.597, 18.773], [3.072, 1.32, 20.361], [3.389, 6.704, 20.42], [4.954, 7.99, 20.979], [10.186, 0.07, 24.147], [8.435, 4.167, 24.573], [4.934, 4.167, 24.58], [5.66, 7.398, 15.527], [8.438, 1.361, 24.522], [1.438, 9.421, 24.57], [6.648, 3.837, 19.585], [2.771, 5.094, 19.452], [1.379, 1.868, 15.608], [10.185, 9.097, 22.757], [8.435, 9.419, 24.572], [4.935, 6.61, 24.523], [3.187, 5.317, 24.149], [10.183, 1.32, 22.562], [3.188, 0.066, 24.149], [1.433, 6.611, 24.515], [8.497, 2.304, 20.949], [1.432, 1.363, 24.519], [9.869, 0.678, 20.487], [9.96, 7.089, 20.368], [5.091, 5.255, 17.473], [6.686, 0.068, 24.149], [3.188, 3.847, 22.758], [8.434, 2.732, 23.047], [10.071, 9.052, 19.497], [6.682, 3.848, 22.759], [3.188, 1.32, 22.567], [4.936, 9.418, 24.576], [4.54, 4.144, 19.07], [6.68, 6.571, 22.567], [7.625, 5.252, 16.357], [6.683, 9.099, 22.757], [1.594, 2.567, 20.953], [10.186, 6.569, 22.562], [8.434, 7.982, 23.046], [6.684, 5.316, 24.151], [1.648, 9.091, 19.148], [6.612, 1.509, 18.178], [10.322, 7.235, 16.824], [5.214, 0.11, 20.08], [6.453, 8.904, 19.973], [1.439, 4.169, 24.572], [3.187, 6.57, 22.565], [4.939, 1.361, 24.525], [9.545, 0.008, 15.343], [8.437, 6.608, 24.516], [6.638, 6.769, 17.151], [7.035, 5.572, 20.658], [10.187, 3.845, 22.757], [4.936, 7.98, 23.048], [1.438, 2.731, 23.045], [10.187, 5.317, 24.146], [0.105, 6.37, 18.572], [6.63, 1.686, 20.248], [8.186, 7.808, 20.987], [4.935, 2.73, 23.049], [6.684, 1.322, 22.565], [6.687, 7.966, 13.901], [1.383, 0.114, 13.361], [2.511, 1.417, 17.184], [4.514, 3.405, 10.841], [2.786, 1.036, 14.577], [6.766, 0.93, 14.272], [4.959, 5.391, 20.646], [10.209, 9.223, 14.062], [0.572, 5.677, 13.01], [3.288, 2.566, 18.612], [6.79, 6.848, 19.182], [8.654, 10.198, 17.583], [2.588, 6.045, 14.932], [3.81, 7.414, 12.489], [0.672, 3.95, 19.373], [4.814, 5.25, 14.689], [5.012, 0.236, 17.939], [8.156, 3.3, 17.773], [1.046, 8.764, 17.217], [8.813, 4.63, 15.006], [1.409, 0.018, 20.622], [2.931, 0.08, 18.579], [3.413, 8.262, 16.304], [0.024, 5.458, 15.627]]}, "structure_after_r2SCAN": {"cell_angstrom": [10.5, 10.5, 30.0], "elements": "O Si O Si O O O Si O O Si Si O O Si Si O Si O Si O O O O O O Si O O Si Si O Si O O O O O O O O O Si O Si Si Si Si O O O O O O O O Si Si O O O O Si Si O O Si O O O O Si O O Hf O Hf O O O O O O O Hf Hf O Hf O O O O O O O O O O O Hf O Hf O O O Hf Hf O Hf O Hf O O O O Hf O O O O O Hf Hf Hf O Hf O Hf O O O O O Hf Hf O Hf Hf Hf O Hf O Hf O Mg O Mg O Mg Sr O Mg O O O Sr O O Sr Sr Mg Sr O Mg O O Sr O", "tags": "100110101110011100010110001110011100100000011001011110001000101100111110121121111111111222122111222222212111222122212121222111112221211222211122111111111111111111111111", "positions_angstrom": [[9.923, 9.848, 11.247], [8.084, 5.656, 6.848], [2.458, 1.23, 8.044], [2.362, 0.417, 11.771], [4.12, 6.17, 10.169], [4.621, 7.228, 5.753], [2.007, 3.217, 10.127], [8.967, 0.831, 7.432], [3.624, 9.944, 11.476], [5.628, 8.311, 10.757], [3.075, 3.368, 11.303], [7.81, 8.662, 7.049], [7.625, 8.585, 8.682], [8.294, 6.534, 10.898], [3.167, 6.355, 11.452], [6.587, 9.2, 9.795], [8.011, 5.58, 8.476], [2.859, 3.557, 6.015], [8.404, 7.239, 6.521], [7.433, 5.578, 11.908], [5.014, 1.647, 7.491], [8.459, 8.836, 13.048], [-0.032, 2.808, 12.574], [6.356, 9.006, 6.417], [0.539, 3.223, 8.212], [4.599, 8.04, 8.216], [5.882, 3.152, 11.118], [9.679, 4.413, 10.472], [6.594, 6.284, 13.04], [5.016, 5.669, 6.167], [3.93, 6.607, 8.642], [7.433, 10.096, 10.812], [1.228, 7.382, 9.453], [3.042, 4.822, 12.096], [9.648, 1.973, 6.484], [4.716, 5.544, 7.745], [1.436, 0.659, 10.486], [10.43, 6.488, 9.2], [6.643, 5.344, 6.083], [5.637, 10.237, 9.006], [2.336, 6.854, 8.4], [2.965, 3.714, 7.626], [6.07, 1.26, 8.638], [6.704, 4.534, 10.922], [4.705, 8.813, 12.018], [10.417, 3.417, 6.694], [4.815, 8.59, 6.687], [0.856, 5.937, 14.165], [9.85, 0.458, 8.727], [3.888, 1.011, 15.587], [8.422, 0.951, 12.828], [2.914, 1.984, 12.239], [1.791, 7.048, 10.953], [3.967, 4.629, 5.42], [7.546, 1.38, 7.99], [0.984, 8.976, 9.292], [8.469, 10.072, 12.024], [3.644, 0.997, 6.902], [3.87, 9.921, 6.472], [9.304, 4.615, 6.463], [5.699, 2.887, 12.696], [1.226, 3.705, 5.711], [9.086, 5.744, 9.704], [9.999, 4.227, 12.058], [8.76, 9.914, 6.644], [3.258, 1.998, 5.655], [0.214, 10.26, 9.892], [5.569, 9.412, 13.214], [6.34, 2.043, 10.036], [8.536, 4.644, 12.762], [0.53, 7.549, 14.315], [2.073, 2.758, 8.579], [8.43, 2.7, 15.199], [2.761, 9.252, 22.207], [9.871, 1.742, 14.285], [8.563, 5.398, 19.819], [1.009, 8.137, 22.493], [1.042, 7.746, 20.252], [2.846, 8.011, 18.254], [5.929, 9.165, 17.487], [7.541, 10.562, 19.659], [8.031, 7.954, 15.943], [4.346, 2.671, 20.317], [9.685, 1.691, 18.23], [2.626, 1.45, 19.842], [2.99, 6.874, 19.888], [4.542, 8.145, 20.442], [9.759, 0.224, 23.596], [8.008, 4.322, 24.022], [4.507, 4.321, 24.029], [5.256, 7.41, 15.18], [8.011, 1.516, 23.97], [1.011, 9.576, 24.019], [6.2, 3.946, 19.127], [2.388, 5.31, 18.844], [1.15, 2.127, 15.213], [9.758, 9.252, 22.206], [8.008, 9.574, 24.021], [4.508, 6.765, 23.972], [2.76, 5.472, 23.598], [9.756, 1.475, 22.011], [2.761, 0.221, 23.598], [1.006, 6.766, 23.964], [8.098, 2.464, 20.373], [1.005, 1.517, 23.968], [9.485, 0.835, 19.963], [9.538, 7.209, 19.799], [4.74, 5.339, 17.008], [6.259, 0.222, 23.598], [2.761, 4.002, 22.207], [8.007, 2.886, 22.496], [9.67, 9.145, 18.88], [6.255, 4.003, 22.208], [2.761, 1.475, 22.016], [4.509, 9.573, 24.025], [4.125, 4.268, 18.612], [6.254, 6.726, 22.016], [7.307, 5.318, 16.049], [6.256, 9.254, 22.206], [1.122, 2.706, 20.39], [9.758, 6.724, 22.011], [8.008, 8.137, 22.495], [6.257, 5.471, 23.6], [1.267, 9.222, 18.563], [6.295, 1.63, 17.68], [9.886, 7.316, 16.213], [4.846, 0.221, 19.533], [6.104, 9.032, 19.492], [1.012, 4.324, 24.021], [2.76, 6.725, 22.014], [4.512, 1.516, 23.974], [9.716, -0.047, 14.985], [8.01, 6.763, 23.965], [6.273, 6.86, 16.744], [6.597, 5.644, 20.196], [9.76, 4.0, 22.206], [4.509, 8.135, 22.497], [1.01, 2.886, 22.494], [9.76, 5.472, 23.595], [-0.454, 6.457, 17.964], [6.221, 1.791, 19.734], [7.814, 7.984, 20.45], [4.508, 2.885, 22.498], [6.257, 1.477, 22.014], [6.858, 8.025, 13.969], [1.62, -0.041, 13.131], [2.278, 1.617, 16.71], [4.415, 3.384, 10.481], [2.582, 1.368, 14.194], [6.259, 1.158, 14.147], [4.516, 5.518, 20.165], [10.441, 9.242, 13.618], [0.481, 5.376, 12.684], [2.794, 2.768, 18.163], [6.354, 6.968, 18.754], [8.309, 10.328, 17.056], [2.355, 5.762, 14.667], [3.862, 7.429, 12.466], [0.463, 4.052, 18.602], [4.701, 5.16, 14.356], [4.724, 0.33, 17.418], [7.898, 3.457, 17.564], [0.692, 8.732, 16.674], [8.443, 4.609, 14.722], [1.004, 0.123, 20.077], [2.558, 0.224, 18.029], [2.953, 7.965, 15.769], [-0.314, 5.43, 15.235]]}, "run_times": ["melt and quench of 2 cells with the learned potential PET-MAD, 64 runs (168 atoms): 3,238 to 5,884 s each on 4 vCPUs (AMD EPYC, Intel Xeon).", "r²SCAN relaxation, 128 runs (168 atoms): 125 to 979 s each on 16 vCPUs (AMD EPYC, Intel Xeon).", "HSE06 single point, 4 runs (168 atoms): 448 to 914 s each on 16 vCPUs (AMD EPYC, Intel Xeon)."]}